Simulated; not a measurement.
{"formula": "La8IrPt2C", "space_group": "P2/m", "property": "optical response and colour of a metal", "method": {"name": "r²SCAN", "program": "dft", "known_error": "In our tests on 21 metals, its reflectance near 633 nm missed the measured one by 4 percentage points in the median, but by 19 to 28 in copper, TiN and AuAl₂, and in an earlier test by 38 in VN."}, "notes": ["The spectrum is that of independent particles, without local fields or spin–orbit coupling. The free electrons' damping isn't calculated, but taken as 0.1 eV. The transitions between bands are smeared by 0.1 eV, and their lifetimes, which would smooth peaks and dips, are left out.", "A reflectance is a flat surface's at normal incidence, and the colour is that of its mirror reflection in daylight. They and ε are means over polarisations. The film is free-standing and has that mean ε, and the sunlight is AM1.5G. The sphere is far smaller than the wavelength, and a value for a range is a mean over photon energy. The dip is the lowest clear local minimum from 390 to 750 nm, and its place is only rough.", "r²SCAN misplaces the f levels of La, so the transitions from or to them are unreliable.", "The lowest plasmon is taken as the first energy at which ε₁ rises through zero with an ε₂ under 2, or under 5 if that zero is sharp. The strongest peak of energy loss can lie far higher. Over 8 eV ε₁ often grazes zero, so the plasmon can be many eV wide, and another zero could have counted. Its energy hasn't been tested against measurement."], "structure": {"cell": {"a": 6.764, "b": 8.347, "c": 6.907, "beta": 91.3}, "sites": [["La", "2m", 0.2774, 0, 0.3242], ["La", "2n", 0.2648, 0.5, 0.2982], ["La", "4o", 0.2067, 0.2695, 0.8343], ["Ir", "1a", 0, 0, 0], ["Pt", "2l", 0.5, 0.2574, 0.5], ["C", "1b", 0, 0.5, 0]], "relaxed_in": "r²SCAN", "starting_structure": "a calculated one from the Alexandria database"}, "values": {"unscreened_plasma_energy_of_free_electrons_eV": 1.86, "least_unscreened_plasma_energy_over_polarisations_eV": 1.52, "polarisation_of_plasmon_and_onset": "in the direction in which the crystal conducts best", "lowest_plasmon_eV": 11.01, "interband_onset_eV": null, "reflectance_percent": {"450 nm": 39, "550 nm": 50, "633 nm": 49, "650 nm": 49}, "permittivity_at_633_nm": {"ε1": -0.66, "ε2": 14}, "dip_in_reflectance": {"wavelength_nm": 410, "reflectance_percent": 35}, "interband_ε2": {"0.5 eV": 61, "0.75 eV": 38, "1 eV": 32, "1.25 eV": 28, "1.5 eV": 19, "2 eV": 14, "3 eV": 8.0, "5 eV": 7.2}, "plasmonic_quality_−ε1/ε2_at_633_nm": 0.05, "colour_CIELAB": {"L*": 75, "a*": -4, "b*": 11, "C*": 12}, "sunlight_absorbed_by_an_opaque_piece_percent": 47, "daylight_through_a_10_nm_film_percent": 35, "width_of_hyperbolic_range_eV": 0.0, "absorption_of_a_small_sphere_in_water_um2_per_um3": {"400 to 700 nm": 23, "700 to 1350 nm": 6.8}, "mean_interband_ε2_from_800_to_2500_nm": 33}, "ground_state": {"method": "r²SCAN", "program": "dft", "energy_above_hull_meV_per_atom": 84, "magnetic_order": "none"}, "notes_on_the_results": {"notes": ["The free electrons' plasma energy is 1.86 eV (2.1 at 37° from a, 1.9 at 38° from c and 1.5 along b). The plasmon is given for light polarised in the direction in which the crystal conducts best. That polarisation's ε₁ first rises through zero at 0.83 eV, but with an ε₂ of 28 that is too damped to count as a plasmon. The lowest zero that is sharp, or has little loss, is the plasmon at 11.01 eV.", "For light polarised in the direction in which the crystal conducts best, the ε₂ of the transitions between bands is already over 1 at 0.3 eV, the lowest energy that is looked at, so no onset is given. A clear window, in which it stays under 1 just above the plasmon, is looked for only where the plasmon lies under 5 eV.", "At 633 nm, by axis, ε is −2.2 + 14i at 38° from c, −0.22 + 12i along b and 0.39 + 16i at 37° from a. Depending on the polarisation, the reflectance runs from 46 to 51%, a contrast of 5 points.", "The absorption of a small sphere of it in water has no strong, clear peak between 0.5 and 5 eV, but rises to 69 μm² per μm³ by 5 eV. The sphere's plasmon needs ε₁ near −3.5 and a small ε₂.", "From 1.85 eV to 2.83 eV, ε₁ is negative for one polarisation and positive for another, and that is the widest of several such stretches. But to count as hyperbolic it has to be larger in size than ε₂ in both, and no such range is 0.05 eV wide. Within that stretch it comes nearest at 2.72 eV, where ε is −0.97 + 6.9i at 42° from a and 1.1 + 9.2i along b."]}, "run_times": {"this_property": ["r²SCAN single point with independent-particle optics (12 atoms, 150 k-points, 75-point k-mesh for the optics, 289 bands, k·p interpolation between the k-points): 62 s on 16 vCPUs (AMD EPYC)."]}}